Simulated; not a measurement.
{"formula": "BaMoO4", "space_group": "Pnma", "property": "band gap", "method": {"name": "HSE06, without phonons or spin–orbit coupling, but for the values that name the coupling", "program": "dft"}, "notes": ["Coordinates of k are in the reciprocal axes of the conventional cell."], "caution": "The crystal's structure or ground state is in some doubt; see the notes after the results.", "values": {"band_gap_eV": 5.89, "gap_type": "direct", "valence_top_at": "Γ", "conduction_bottom_at": "Γ", "least_direct_gap_eV": 5.89, "band_gap_with_spin_orbit_eV": 5.89}, "measured": ["Measured on BaMoO4 (scheelite, I41/a): optical gap 4.47 eV (powder, ball-milled 30 min at 850 rpm, crystallite size 27 nm, UV-Vis absorption).", "Measured on BaMoO4 (scheelite, I41/a): optical gap 4.3 eV (powder, solid-state synthesis at 900 C, crystallite size 154 nm, UV-Vis absorption).", "Measured on BaMoO4 (I41/a): optical gap 4.43 eV (at an unstated temperature, by optical absorption, on a single crystal)."], "structure": {"cell": {"a": 9.087, "b": 5.952, "c": 7.575}, "sites": [["Ba", "4c", 0.1812, 0.25, 0.1612], ["Mo", "4c", 0.0551, 0.25, 0.6866], ["O", "4c", 0.1896, 0.25, 0.5201], ["O", "4c", 0.3752, 0.25, 0.9008], ["O", "8d", 0.0764, 0.0057, 0.8179]], "relaxed_in": "r²SCAN", "starting_structure": "a guess, made by putting other elements into another crystal's structure, and relaxing or resizing it with learned potentials"}, "ground_state": {"method": "r²SCAN", "program": "dft", "energy_above_hull_meV_per_atom": 41, "band_gap_eV": 4.8, "magnetic_order": "none"}, "notes_on_the_results": {"notes": ["The conduction bands are as low at a point near k = (0, 0, 0.18), to within 0.01 eV.", "Spin–orbit coupling doesn't change the gap in r²SCAN on this structure, and so is taken not to change HSE06's.", "The remaining notes are on the crystal's structure and ground state.", "The crystal lies 41 meV per atom above another structure of this formula, a measured one (COD 2300459) in space group I4_1/a."], "on_the_method": {"known_error": "In our tests on 35 oxides of early transition metals to which it gave over 4 eV, HSE06's gap was always wider than the measured one, mostly an edge of absorption, by 1.0 eV on average."}}, "run_times": {"this_property": ["HSE06 single point with band energies (24 atoms, 18 k-points, bands at 8 k-points): 44 s on 16 vCPUs (AMD EPYC).", "r²SCAN+SOC single point with band energies (24 atoms, 24 k-points, with a search for the band edges over many further k-points): 30 s on 16 vCPUs (AMD EPYC).", "Together these used 20 vCPU-minutes.", "Of these, the runs added for a study of the band edges with spin–orbit coupling (methods run: r²SCAN+SOC) used 8.0 vCPU-minutes.", "A calculation may also rest on runs that weren't added for it."]}}